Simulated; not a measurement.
{"formula": "Au5Zn5Al", "space_group": "P-1", "property": "orbital make-up of the electronic states", "method": {"name": "r²SCAN, with Löwdin's projections of the states", "program": "our DFT code", "known_error": "In our tests on 61 crystals, our DFT code and VASP agreed within 0.05 eV on a centre and 1 point on a share nine times in ten, but another choice of orbitals often changes a share by 10 to 60% of itself, and typically moves a centre by 0.1 eV, or by 0.3 for an early metal's d and 0.7 for a metal's p."}, "notes": ["Our DFT code projects the states on free atoms' orbitals, made orthogonal by Löwdin's method, and our own script averages over energy, so counts and shares are approximate.", "A shell's centre is the mean energy of the middle 80% of its filled states, over all its element's atoms, and its marks are the means around their 10% and 90% points. Its count includes its share of the bonds, so a formally empty shell has one too.", "In our tests against measurement (in arXiv:1505.05245 and arXiv:2007.11150), r²SCAN put the d states of Zn and Cd 1.6 to 3.2 eV too high.", "Energies are from the Fermi level, and states are counted down to −12 eV, or −17 for Zn 3d and Al 3p. A shell may have gaps between its marks, so its centre is a mean and needn't be a level. Weight in a distant band can pull a mark far out, and the centre too.", "Densities of states are of both spins, and are converged to about 5%, except beside narrow peaks and in dips. Those at the Fermi level are averaged over about 0.1 eV, so beside a steep edge they take in its tail.", "These states are calculated without spin–orbit coupling, which would split Au 5d."], "caution": "Some of these results are doubtful; see the notes after them.", "values": {"filled_shells": {"Au 5d": {"electrons_per_atom": 9.7, "centre_eV": -5.18, "lower_mark_eV": -7.1, "upper_mark_eV": -3.5}, "Zn 3d": {"electrons_per_atom": 10.0, "centre_eV": -7.83, "lower_mark_eV": -8.3, "upper_mark_eV": -6.9}, "Al 3p": {"electrons_per_atom": 3.0, "centre_eV": -4.21, "lower_mark_eV": -8.2, "upper_mark_eV": -0.8}}, "states_at_the_fermi_level_per_eV_per_atom": 0.23, "mean_states_per_eV_per_atom_in_ranges_from_the_fermi_level": {"−1.5 to 0 eV": 0.26, "−0.3 to 0 eV": 0.24, "0 to 0.3 eV": 0.25, "0 to 1.5 eV": 0.24}, "shares_at_the_fermi_level_percent": {"Al 3p": 13, "Au 5d": 11, "Zn 3d": 1, "the rest": 75}, "states_at_the_fermi_level_per_eV_per_atom_of_its_element": {"Au 5d": 0.057, "Zn 3d": 0.005, "Al 3p": 0.34}}, "structure": {"cell": {"a": 5.315, "b": 5.535, "c": 6.53, "alpha": 77.48, "beta": 83.84, "gamma": 74.18}, "sites": [["Au", "1a", 0, 0, 0], ["Au", "2i", 0.2205, 0.3695, 0.7264], ["Au", "2i", 0.3959, 0.8277, 0.655], ["Zn", "1e", 0.5, 0.5, 0], ["Zn", "2i", 0.1146, 0.1746, 0.3327], ["Zn", "2i", 0.2492, 0.6585, 0.3378], ["Al", "1d", 0.5, 0, 0]], "relaxed_in": "r²SCAN", "starting_structure": "a calculated one from the Alexandria database"}, "ground_state": {"method": "r²SCAN", "program": "our DFT code", "energy_above_hull_meV_per_atom": 75, "magnetic_order": "none"}, "notes_on_the_results": {"notes": ["Within 1.5 eV of the Fermi level the density of states, per eV and atom and averaged over about 0.1 eV, is highest (0.30) at −0.70 eV. Within 1.5 eV of the Fermi level it is lowest (0.21) at +0.90 eV.", "The rest of the states lies in shells that aren't named, such as most elements' outer s, or in no orbital, as between the atoms. At the Fermi level it is so large that the named shells are a poor description. Most metals' empty p shells aren't projected on, so their neighbours' counts and shares take in part of that weight."]}, "run_times": {"this_property": ["Our DFT code, r²SCAN single point with density of states (11 atoms, 294 k-points, 1,859-point k-mesh for the density of states): 50 s on 16 vCPUs (AMD EPYC)."]}}